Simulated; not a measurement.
{"formula": "CoGe", "space_group": "C2/m", "property": "orbital make-up of the electronic states", "method": {"name": "r²SCAN, with Löwdin's projections of the states", "program": "our DFT code", "known_error": "In our tests on 61 crystals, our DFT code and VASP agreed within 0.05 eV on a centre and 1 point on a share nine times in ten, but another choice of orbitals often changes a share by 10 to 60% of itself, and typically moves a centre by 0.1 eV, or by 0.3 for an early metal's d and 0.7 for a metal's p."}, "notes": ["Our DFT code projects the states on free atoms' orbitals, made orthogonal by Löwdin's method, and our own script averages over energy, so counts and shares are approximate.", "A shell's centre is the mean energy of the middle 80% of its filled states, over all its element's atoms, and its marks are the means around their 10% and 90% points. Its count includes its share of the bonds, so a formally empty shell has one too.", "Energies are from the Fermi level, and states are counted down to −12 eV, or −17 for Ge 4s and Ge 4p. A shell may have gaps between its marks, so its centre is a mean and needn't be a level. Weight in a distant band can pull a mark far out, and the centre too.", "Densities of states are of both spins, and are converged to about 5%, except beside narrow peaks and in dips. Those at the Fermi level are averaged over about 0.1 eV, so beside a steep edge they take in its tail.", "The rest of the states lies in shells that aren't named, such as most elements' outer s, or in no orbital, as between the atoms. Most metals' empty p shells aren't projected on, so their neighbours' counts and shares take in part of that weight.", "The remaining notes are on the crystal's structure and ground state.", "r²SCAN puts the magnetic metals Cr, Fe and Co too low in energy beside many of their compounds, so one that has been made can seem unstable, most of all where that element is among its competing phases."], "caution": "The crystal's structure or ground state is in some doubt; see the notes after the results.", "structure": {"cell": {"a": 11.621, "b": 3.712, "c": 4.874, "beta": 99.38}, "sites": [["Co", "2a", 0, 0, 0], ["Co", "2c", 0, 0, 0.5], ["Co", "4i", 0.1954, 0, 0.3252], ["Ge", "4i", 0.1837, 0, 0.818], ["Ge", "4i", 0.4307, 0, 0.7194]], "relaxed_in": "r²SCAN", "starting_structure": "a calculated one from the Materials Project"}, "values": {"filled_shells": {"Co 3d": {"electrons_per_atom": 8.0, "centre_eV": -1.8, "lower_mark_eV": -4.1, "upper_mark_eV": -0.5}, "Ge 4s": {"electrons_per_atom": 1.5, "centre_eV": -9.12, "lower_mark_eV": -11.7, "upper_mark_eV": -4.6}, "Ge 4p": {"electrons_per_atom": 2.8, "centre_eV": -4.08, "lower_mark_eV": -8.4, "upper_mark_eV": -1.4}}, "states_at_the_fermi_level_per_eV_per_atom": 0.48, "mean_states_per_eV_per_atom_in_ranges_from_the_fermi_level": {"−1.5 to 0 eV": 1.35, "−0.3 to 0 eV": 0.65, "0 to 0.3 eV": 0.41, "0 to 1.5 eV": 0.43}, "shares_at_the_fermi_level_percent": {"Co 3d": 75, "Ge 4p": 18, "Ge 4s": 3, "the rest": 4}, "states_at_the_fermi_level_per_eV_per_atom_of_its_element": {"Co 3d": 0.72, "Ge 4s": 0.026, "Ge 4p": 0.18}}, "ground_state": {"method": "r²SCAN", "program": "our DFT code", "energy_above_hull_meV_per_atom": 58, "magnetic_order": "none"}, "notes_on_the_results": {"notes": ["Within 1.5 eV of the Fermi level the density of states, per eV and atom and averaged over about 0.1 eV, is highest (1.96) at −0.60 eV. It stays above half of that from −2.83 to −0.38 eV. Within 1.5 eV of the Fermi level it is lowest (0.31) at +0.45 eV.", "The remaining notes are on the crystal's structure and ground state.", "The crystal lies 58 meV per atom above another structure of this formula, one built by analogy with a form of NiGe, in space group Pnma."]}, "run_times": {"this_property": ["Our DFT code, r²SCAN single point with density of states (8 atoms, 800 k-points, 5,054-point k-mesh for the density of states): 68 s on 16 vCPUs (AMD EPYC)."]}}